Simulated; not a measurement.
{"material": "amorphous SiO₂/largely crystalline HfO₂ with an oxide layer of 50% Ac and 50% Zr", "family": "dipole layers between amorphous silica and largely crystalline hafnia", "design": {"dopant": "Zr", "codopant": "Ac", "share": 50}, "added_cations_1e14_per_cm2": {"Ac": 3.63, "Zr": 3.63}, "method": "Learned potentials made this structure. NEP89 quenched the two films, and PET-MAD relaxed them, and then, with every mass set to 25 u, melted the middle of the stack at 5000 K, held it at 3200 K for 4.5 ps, cooled it to 1400 K in 9 ps and then to 100 K, and relaxed it. r²SCAN at 500 eV (PAW, Γ point, dipole correction) then relaxed it for up to 12 steps, towards 0.12 eV/Å. Atoms tagged 0 stayed where the potentials put them, and those tagged 2 moved as one body. The undoped stacks' and crystalline oxides' values were calculated beforehand in the DFT code, with the same PAW files. A threshold shift is the vacuum step of a blank, which is the same stack with a layer of HfO₂, less this stack's.", "check_against_measurements": "This method missed its check: for six elements, differences between mean shifts were 0.32 V off, where 0.25 was allowed and predicting no change gives 0.44. That supports a large change's direction, and not its size. The other quantities are unchecked. No measured shift was compared for Ac. No measured shift was compared for Zr.", "limits": "There is no silicon channel, gate metal or fixed charge, and the layer was put at the interface by hand. The potentials have no explicit long-range electrostatics. PET-MAD's energies favour large dipoles more than r²SCAN's do, so it probably exaggerates differences between layers. The slab's free faces can set its gap. The melt's height is fixed by an assumed volume for each oxide, which the added thickness mostly repeats.", "note": "This is one small glass. Its step scatters from glass to glass by 0.6 to 1.2 V, depending on the layer, so only the mean of many is a prediction. A state's shares are as the DFT code divides it among the atoms, and another division would give other shares.", "zero_of_the_shifts": "The blank only adds HfO₂ to HfO₂, which should shift nothing, yet its vacuum step lies 0.26 ± 0.05 V from that of the stack with no layer, for an unknown cause. So the zero of these shifts is unsure by about that much, and those from the blank were mostly more negative than the measured ones.", "threshold_shift_of_all_cells_V": {"mean": -0.488, "standard_error": 0.071, "cells": 126, "mean_from_the_stack_with_no_layer": -0.225}, "r2SCAN": {"vacuum_step_hafnia_less_silica_eV": -0.936, "slab_gap_eV": 3.894, "highest_filled_state_shares": {"O": 0.95, "Si": 0.01, "Hf": 0.03, "Zr": 0.01, "Ac": 0.01}, "lowest_empty_state_shares": {"O": 0.39, "Si": 0.01, "Hf": 0.19, "Zr": 0.39, "Ac": 0.01}, "threshold_shift_V": -1.067, "largest_force_left_eV_per_angstrom": 0.112, "dopants": {"Ac": {"effective_coordination_number": 6.63, "oxygen_bond_angstrom": 2.576, "share_of_its_oxygens_on_Si": 0.6, "share_of_its_oxygens_on_Hf": 0.48}, "Zr": {"effective_coordination_number": 6.0, "oxygen_bond_angstrom": 2.117, "share_of_its_oxygens_on_Si": 0.42, "share_of_its_oxygens_on_Hf": 0.54}}, "Si_O_Si_bridges": 39, "oxygens_on_one_Si": 18, "O_O_bonds": 0}, "structure_from_the_learned_potentials": {"cell_angstrom": [10.5, 10.5, 30.0], "elements": "O O Si O Si Si Si O O O O Si O O O O O O O Si O Si O Si O Si Si O O Si O Si O O O O O Si O O Si O Si Si O O Si O O O O Si Si O O O Si O Si O O O O O O O O Si O Si Si O Hf O O Hf O Hf O O Hf O Hf O O O O O Hf Hf O O Hf O O O O Hf O O Hf O O O O O O O Hf Hf O O O O Hf O Hf O Hf Hf O O Hf Hf Hf O O Hf O O Hf O Hf O O O O Hf O Hf O O O O Zr O O Zr O O O O Ac O O Ac O O O O Ac O Ac O Zr Zr", "tags": "0111000110110110100101010110110110111100010001011111101100011000100111012211111112222121122112112121121111221221212222211222112122222111221121211111111111111111111111", "positions_angstrom": [[1.367, 3.552, 9.142], [0.498, 8.297, 11.903], [6.842, 4.902, 9.701], [3.935, 3.071, 13.469], [2.68, 0.043, 7.347], [1.785, 3.06, 7.646], [7.221, 2.867, 6.031], [4.28, 6.055, 14.884], [6.912, 9.144, 13.82], [1.906, 1.447, 7.579], [1.518, 9.394, 21.124], [4.053, 0.089, 15.417], [5.672, 4.278, 8.734], [2.132, 7.151, 15.751], [8.959, 9.662, 11.144], [3.459, 10.0, 8.693], [4.845, 0.193, 13.962], [0.466, 3.497, 6.721], [2.461, 7.602, 8.673], [0.079, 1.246, 12.666], [6.526, 1.433, 5.63], [2.723, 6.256, 14.507], [8.234, 2.994, 7.383], [7.398, 9.63, 10.713], [9.153, 5.465, 6.653], [5.488, 7.305, 11.304], [7.82, 1.846, 15.312], [6.089, 9.77, 6.864], [6.525, 0.129, 11.683], [6.34, 0.072, 13.323], [8.081, 5.749, 8.972], [0.073, 9.533, 10.948], [9.259, 1.939, 12.014], [5.876, 3.805, 6.244], [4.985, 8.891, 21.184], [10.398, 6.206, 13.222], [5.913, 5.819, 10.716], [1.12, 4.352, 10.556], [10.291, 7.312, 7.966], [7.688, 7.738, 7.442], [4.943, 3.433, 7.555], [1.106, 2.378, 13.32], [8.811, 6.591, 7.774], [9.366, 3.856, 6.501], [3.839, 0.305, 6.2], [4.1, 8.051, 10.767], [5.399, 0.698, 6.596], [1.223, 5.988, 10.769], [8.387, 4.08, 13.154], [5.303, 7.082, 12.861], [2.457, 10.465, 15.298], [1.015, 6.77, 12.205], [8.8, 3.486, 11.721], [5.242, 8.067, 8.654], [7.513, 3.769, 10.699], [2.23, 3.83, 11.615], [3.756, 8.474, 9.225], [8.5, 3.417, 5.112], [6.584, 8.789, 8.031], [6.843, 8.146, 11.003], [2.06, 4.7, 14.255], [1.533, 9.385, 7.051], [3.312, 3.668, 7.344], [7.314, 9.8, 9.08], [10.268, 0.171, 13.844], [0.505, 9.265, 9.444], [5.182, 1.82, 7.786], [6.987, 7.374, 17.518], [10.087, 4.085, 10.958], [2.427, 3.412, 13.179], [1.046, 8.33, 8.23], [0.768, 0.405, 11.449], [8.424, 9.58, 23.354], [4.926, 0.516, 24.881], [3.052, 4.215, 19.353], [1.526, 0.132, 19.276], [6.348, 1.241, 18.967], [2.72, 3.093, 17.382], [3.019, 9.244, 18.847], [6.705, 3.742, 19.049], [10.054, 2.728, 20.855], [10.171, 5.448, 23.072], [1.419, 4.329, 23.358], [3.174, 0.192, 23.07], [3.172, 5.44, 23.063], [1.518, 6.798, 20.815], [10.174, 0.198, 23.062], [7.037, 8.415, 18.801], [1.206, 5.226, 19.4], [6.674, 6.916, 24.454], [1.422, 0.514, 24.882], [0.011, 9.046, 18.998], [5.959, 2.333, 17.369], [1.419, 2.956, 24.832], [1.629, 2.436, 15.896], [9.982, 4.003, 19.319], [4.918, 2.958, 24.836], [8.332, 5.31, 19.617], [3.171, 2.914, 22.876], [8.606, 6.754, 21.032], [6.568, 2.43, 20.704], [8.421, 5.768, 24.888], [6.431, 6.126, 20.161], [1.337, 4.058, 21.213], [4.074, 6.872, 19.367], [1.92, 6.884, 18.183], [10.172, 8.171, 22.875], [6.672, 8.169, 22.871], [6.834, 7.985, 20.818], [10.173, 6.918, 24.46], [4.923, 5.767, 24.877], [4.905, 4.086, 21.081], [10.174, 2.922, 22.874], [8.305, 3.983, 21.271], [3.174, 6.913, 24.451], [3.173, 8.166, 22.867], [10.174, 1.664, 24.456], [6.674, 0.197, 23.064], [6.674, 1.662, 24.46], [3.141, 2.652, 20.767], [8.437, 9.278, 21.112], [8.424, 0.515, 24.882], [1.423, 9.58, 23.353], [3.173, 1.663, 24.46], [4.996, 5.028, 19.27], [8.5, 1.53, 20.473], [8.422, 8.21, 24.828], [3.148, 8.13, 20.706], [4.922, 8.208, 24.825], [8.425, 2.956, 24.83], [4.922, 4.325, 23.357], [6.674, 5.444, 23.066], [8.423, 4.332, 23.36], [7.443, 8.278, 16.263], [4.492, 9.105, 16.029], [10.046, 6.529, 19.02], [1.425, 8.208, 24.826], [4.924, 9.579, 23.354], [7.337, 0.92, 16.549], [0.281, 7.592, 17.302], [1.425, 5.767, 24.884], [1.223, 1.51, 20.733], [6.668, 2.918, 22.879], [1.298, 4.47, 17.462], [0.638, 0.697, 15.733], [7.179, 6.285, 14.587], [0.343, 0.86, 17.844], [5.816, 7.613, 14.836], [4.77, 1.581, 21.032], [5.435, 6.926, 17.138], [7.753, 6.003, 17.804], [9.817, 6.544, 16.01], [8.415, 10.493, 18.555], [2.865, 1.689, 18.826], [4.622, 3.91, 17.413], [9.18, 8.157, 14.278], [4.455, 1.362, 16.388], [6.975, 3.213, 15.691], [9.401, 2.076, 15.45], [2.412, 6.917, 13.047], [10.214, 4.408, 15.188], [10.386, 9.24, 16.21], [5.966, 4.441, 13.615], [7.242, 1.304, 13.895], [10.252, 7.928, 20.728], [3.575, 7.774, 17.466]]}, "structure_after_r2SCAN": {"cell_angstrom": [10.5, 10.5, 30.0], "elements": "O O Si O Si Si Si O O O O Si O O O O O O O Si O Si O Si O Si Si O O Si O Si O O O O O Si O O Si O Si Si O O Si O O O O Si Si O O O Si O Si O O O O O O O O Si O Si Si O Hf O O Hf O Hf O O Hf O Hf O O O O O Hf Hf O O Hf O O O O Hf O O Hf O O O O O O O Hf Hf O O O O Hf O Hf O Hf Hf O O Hf Hf Hf O O Hf O O Hf O Hf O O O O Hf O Hf O O O O Zr O O Zr O O O O Ac O O Ac O O O O Ac O Ac O Zr Zr", "tags": "0111000110110110100101010110110110111100010001011111101100011000100111012211111112222121122112112121121111221221212222211222112122222111221121211111111111111111111111", "positions_angstrom": [[1.367, 3.552, 9.142], [0.466, 8.264, 11.883], [6.834, 4.913, 9.695], [3.859, 2.952, 13.392], [2.68, 0.043, 7.347], [1.785, 3.06, 7.646], [7.221, 2.867, 6.031], [4.219, 5.946, 14.74], [6.826, 9.144, 13.811], [1.906, 1.447, 7.579], [1.274, 9.084, 20.999], [3.86, -0.059, 15.31], [5.672, 4.278, 8.734], [2.065, 7.017, 15.651], [8.93, 9.632, 11.14], [3.459, 10.0, 8.693], [4.666, 0.061, 13.86], [0.466, 3.497, 6.721], [2.461, 7.602, 8.673], [0.011, 1.206, 12.583], [6.526, 1.433, 5.63], [2.66, 6.139, 14.404], [8.234, 2.994, 7.383], [7.371, 9.602, 10.705], [9.153, 5.465, 6.653], [5.467, 7.306, 11.273], [7.635, 1.763, 15.179], [6.089, 9.77, 6.864], [6.401, 0.053, 11.613], [6.18, 0.014, 13.254], [8.081, 5.749, 8.972], [0.046, 9.505, 10.944], [9.189, 1.87, 11.897], [5.876, 3.805, 6.244], [4.736, 8.574, 21.072], [10.354, 6.102, 13.114], [5.881, 5.819, 10.684], [1.081, 4.358, 10.53], [10.291, 7.312, 7.966], [7.688, 7.738, 7.442], [4.943, 3.433, 7.555], [1.005, 2.376, 13.19], [8.811, 6.591, 7.774], [9.366, 3.856, 6.501], [3.839, 0.305, 6.2], [4.091, 8.085, 10.758], [5.399, 0.698, 6.596], [1.14, 5.994, 10.666], [8.377, 3.988, 13.115], [5.222, 7.102, 12.811], [2.27, 10.274, 15.185], [0.958, 6.721, 12.134], [8.77, 3.434, 11.67], [5.242, 8.067, 8.654], [7.476, 3.761, 10.672], [2.212, 3.881, 11.578], [3.756, 8.474, 9.225], [8.5, 3.417, 5.112], [6.584, 8.789, 8.031], [6.856, 8.096, 10.969], [1.996, 4.596, 14.211], [1.533, 9.385, 7.051], [3.312, 3.668, 7.344], [7.314, 9.8, 9.08], [10.174, 0.106, 13.721], [0.505, 9.265, 9.444], [5.182, 1.82, 7.786], [6.815, 7.146, 17.411], [10.055, 4.036, 10.909], [2.367, 3.352, 13.111], [1.046, 8.33, 8.23], [0.756, 0.382, 11.396], [8.179, 9.209, 23.217], [4.681, 0.145, 24.744], [2.834, 3.926, 19.255], [1.274, -0.137, 19.155], [6.126, 1.009, 18.77], [2.552, 2.829, 17.264], [2.769, 8.986, 18.716], [6.485, 3.486, 18.92], [9.815, 2.414, 20.701], [9.926, 5.077, 22.936], [1.174, 3.958, 23.221], [2.929, -0.179, 22.932], [2.927, 5.069, 22.926], [1.293, 6.506, 20.675], [9.929, -0.174, 22.924], [6.818, 8.124, 18.731], [0.987, 4.942, 19.264], [6.428, 6.545, 24.318], [1.176, 0.143, 24.745], [-0.231, 8.793, 18.881], [5.782, 2.176, 17.22], [1.174, 2.585, 24.695], [1.442, 2.231, 15.77], [9.752, 3.727, 19.188], [4.673, 2.587, 24.699], [8.106, 5.016, 19.485], [2.926, 2.543, 22.739], [8.381, 6.427, 20.91], [6.36, 2.115, 20.538], [8.176, 5.397, 24.751], [6.205, 5.811, 20.081], [1.087, 3.746, 21.079], [3.893, 6.612, 19.214], [1.737, 6.622, 18.058], [9.927, 7.8, 22.738], [6.427, 7.798, 22.734], [6.594, 7.667, 20.704], [9.928, 6.547, 24.323], [4.678, 5.396, 24.74], [4.671, 3.771, 20.975], [9.929, 2.55, 22.737], [8.068, 3.648, 21.13], [2.929, 6.542, 24.314], [2.928, 7.794, 22.73], [9.929, 1.293, 24.319], [6.429, -0.174, 22.927], [6.429, 1.291, 24.322], [2.92, 2.336, 20.629], [8.206, 8.94, 21.012], [8.179, 0.144, 24.745], [1.178, 9.208, 23.216], [2.928, 1.292, 24.323], [4.762, 4.752, 19.183], [8.275, 1.209, 20.302], [8.177, 7.839, 24.691], [2.899, 7.835, 20.547], [4.677, 7.837, 24.688], [8.18, 2.585, 24.693], [4.677, 3.954, 23.22], [6.429, 5.073, 22.929], [8.178, 3.96, 23.223], [7.347, 8.152, 16.262], [4.347, 8.994, 15.956], [9.831, 6.263, 18.892], [1.18, 7.837, 24.689], [4.679, 9.208, 23.216], [7.095, 0.764, 16.331], [0.104, 7.393, 17.229], [1.18, 5.396, 24.746], [0.991, 1.206, 20.627], [6.423, 2.547, 22.742], [1.128, 4.212, 17.353], [0.444, 0.496, 15.647], [7.078, 6.256, 14.478], [0.098, 0.651, 17.757], [5.711, 7.566, 14.768], [4.553, 1.277, 20.86], [5.272, 6.798, 16.959], [7.514, 5.741, 17.69], [9.68, 6.37, 15.919], [8.157, 10.181, 18.299], [2.628, 1.406, 18.698], [4.414, 3.721, 17.317], [9.075, 7.994, 14.16], [4.213, 1.24, 16.27], [6.84, 3.132, 15.62], [9.219, 1.894, 15.343], [2.369, 6.809, 12.948], [10.144, 4.21, 15.11], [10.242, 9.05, 16.101], [5.903, 4.367, 13.494], [7.008, 1.338, 13.738], [9.996, 7.635, 20.594], [3.394, 7.563, 17.324]]}, "run_times": ["melt and quench of 2 cells with the learned potential PET-MAD, 64 runs (166 atoms): 3,029 to 5,940 s each on 4 vCPUs (AMD EPYC, Intel Xeon).", "r²SCAN relaxation, 128 runs (166 atoms): 300 to 3,095 s each on 16 vCPUs (AMD EPYC, Intel Xeon).", "HSE06 single point, 4 runs (166 atoms): 790 to 1,558 s each on 16 vCPUs (AMD EPYC, Intel Xeon)."]}